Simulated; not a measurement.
{"formula": "Zr3BN", "space_group": "Cmcm", "property": "optical response and colour of a metal", "method": {"name": "r²SCAN", "program": "dft", "known_error": "In our tests on 21 metals, its reflectance near 633 nm missed the measured one by 4 percentage points in the median, but by 19 to 28 in copper, TiN and AuAl₂, and in an earlier test by 38 in VN."}, "notes": ["The spectrum is that of independent particles, without local fields or spin–orbit coupling. The free electrons' damping isn't calculated, but taken as 0.1 eV. The transitions between bands are smeared by 0.1 eV, and their lifetimes, which would smooth peaks and dips, are left out.", "A reflectance is a flat surface's at normal incidence, and the colour is that of its mirror reflection in daylight. They and ε are means over polarisations. The film is free-standing and has that mean ε, and the sunlight is AM1.5G. The sphere is far smaller than the wavelength, and a value for a range is a mean over photon energy.", "The lowest plasmon is taken as the first energy at which ε₁ rises through zero with an ε₂ under 2, or under 5 if that zero is sharp. The strongest peak of energy loss can lie far higher. Over 8 eV ε₁ often grazes zero, so the plasmon can be many eV wide, and another zero could have counted. Its energy hasn't been tested against measurement."], "values": {"unscreened_plasma_energy_of_free_electrons_eV": 3.14, "least_unscreened_plasma_energy_over_polarisations_eV": 2.68, "polarisation_of_plasmon_and_onset": "along a", "lowest_plasmon_eV": 17.67, "interband_onset_eV": null, "reflectance_percent": {"450 nm": 47, "550 nm": 48, "633 nm": 47, "650 nm": 47}, "permittivity_at_633_nm": {"ε1": 4.7, "ε2": 16}, "interband_ε2": {"0.5 eV": 62, "0.75 eV": 41, "1 eV": 27, "1.25 eV": 24, "1.5 eV": 18, "2 eV": 16, "3 eV": 11, "5 eV": 9.0}, "colour_CIELAB": {"L*": 75, "a*": -2, "b*": 0, "C*": 2}, "sunlight_absorbed_by_an_opaque_piece_percent": 47, "daylight_through_a_10_nm_film_percent": 26, "width_of_hyperbolic_range_eV": 0.0, "absorption_of_a_small_sphere_in_water_um2_per_um3": {"400 to 700 nm": 16, "700 to 1350 nm": 6.6}, "mean_interband_ε2_from_800_to_2500_nm": 32}, "structure": {"cell": {"a": 3.355, "b": 10.717, "c": 8.361}, "sites": [["Zr", "4c", 0, 0.0771, 0.25], ["Zr", "8f", 0, 0.3643, 0.0673], ["B", "4c", 0, 0.7413, 0.25], ["N", "4a", 0, 0, 0]], "relaxed_in": "r²SCAN", "starting_structure": "a calculated one from the Alexandria database"}, "ground_state": {"method": "r²SCAN", "program": "dft", "energy_above_hull_meV_per_atom": 74, "magnetic_order": "none"}, "notes_on_the_results": {"notes": ["The free electrons' plasma energy is 3.14 eV (3.5 along a, 2.7 along b and 3.1 along c). The plasmon is given for light polarised along a, where the crystal conducts best. That polarisation's ε₁ first rises through zero at 1.46 eV, but with an ε₂ of 19 that is too damped to count as a plasmon. The lowest zero that is sharp, or has little loss, is the plasmon at 17.67 eV.", "For light polarised along a, the ε₂ of the transitions between bands is already over 1 at 0.3 eV, the lowest energy that is looked at, so no onset is given. A clear window, in which it stays under 1 just above the plasmon, is looked for only where the plasmon lies under 5 eV.", "At 633 nm, depending on the polarisation, it reflects 47% along a, 48% along b and 45% along c, a contrast of 3 points.", "The absorption of a small sphere of it in water has no strong, clear peak between 0.5 and 5 eV, but rises to 53 μm² per μm³ by 5 eV. The sphere's plasmon needs ε₁ near −3.5 and a small ε₂.", "From 5.98 eV to 7.45 eV, ε₁ is negative for one polarisation and positive for another, and that is the widest of several such stretches. But to count as hyperbolic it has to be larger in size than ε₂ in both, and no such range is 0.05 eV wide. Within that stretch it comes nearest at 6.91 eV, where ε is 0.90 + 6.2i along a, −0.69 + 6.3i along b and −0.95 + 7.0i along c."]}, "run_times": {"this_property": ["r²SCAN single point with independent-particle optics (10 atoms, 432 k-points, 77 empty bands): 48 min on 4 vCPUs (AMD EPYC)."]}}